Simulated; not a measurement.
{"formula": "LaZn3As3", "space_group": "Pnma", "property": "lattice thermal conductivity", "of": {"temperature_K": 600}, "method": {"name": "the phonons' Boltzmann equation with three-phonon, four-phonon and isotope scattering, and wave-like tunnelling between branches, on forces from r²SCAN", "program": "The DFT code, phono3py 4.13 and FourPhonon 1.3, with our own scripts for the force constants", "known_error": "In our tests near 300 K, some in PBEsol, crystals that were too anharmonic for this method or had imaginary modes came out at 0.3 to 4 times the measured value."}, "notes": ["An element's sites are numbered in the order in which the structure lists them.", "Wavevectors q are in the reciprocal axes of the conventional cell."], "caution": "Some of these results are doubtful; see the notes after them.", "structure": {"cell": {"a": 12.613, "b": 4.1, "c": 11.563}, "sites": [["La", "4c", 0.1622, 0.25, 0.0602], ["Zn", "4c", 0.0511, 0.25, 0.7655], ["Zn", "4c", 0.2211, 0.25, 0.3485], ["Zn", "4c", 0.4339, 0.25, 0.9643], ["As", "4c", 0.138, 0.25, 0.5664], ["As", "4c", 0.3543, 0.25, 0.7634], ["As", "4c", 0.4139, 0.25, 0.382]], "relaxed_in": "r²SCAN", "starting_structure": "a measured one from the Crystallography Open Database"}, "values": {"conductivity_W_per_m_K": null}, "ground_state": {"method": "r²SCAN", "program": "dft", "energy_above_hull_meV_per_atom": 0, "magnetic_order": "none"}, "notes_on_the_results": {"notes": ["The conductivity isn't settled, since in displacements as large as thermal motion's at 600 K the cubic forces are 32.0% of the harmonic ones, and we trust force constants of the lattice at rest only up to 30%. Its phonons' widths are on average 6.3% of their frequencies. The fitted force constants give no imaginary phonon.", "The solution itself came to 1.02 W/(m K), as a mean over directions. That and the figures below may be far off, and count as no values. In our tests, crystals that were too anharmonic mostly came out at 0.4 to 0.9 times their measured conductivities, but CuI at 4 times. The force constants were fitted to the forces in 50 randomly displaced supercells, with Born charges found by perturbation theory with r²SCAN.", "By direction, the solution came to 0.71 W/(m K) along a, 1.45 along b and 0.89 along c.", "The heat capacity is 1.92 MJ/(m³ K). In displacements as large as classical thermal motion's, the cubic forces are 32% of the harmonic ones. The strongest bonds set that figure, which says little of a loosely held atom. Over all the modes, most of which carry little heat, the phonons' widths are on average 6.3% of their frequencies. Four-phonon collisions make 14% of the scattering of those that carry the heat.", "Half of the heat is carried by phonons below 37 cm⁻¹, and nine tenths below 96, in a spectrum that reaches 243. Half is carried by free paths of over 14 nm, in modes that hold 0.48% of the heat capacity. Half is carried by phonons that are faster than 2.1 km/s, and half by those that live longer than 6.0 ps. These medians follow whichever modes still carry the heat, so more scattering can raise them. Those figures are of the mean over directions. In the worst one, half of the heat is carried by modes that hold 0.21% of the heat capacity, and the carriers' velocities have a median component that way of 1.7 km/s, and their lifetimes a median of 4.7 ps. In the best, those are 0.53%, 1.6 km/s and 4.1 ps.", "By frequency, in steps of 20 cm⁻¹ from zero, the shares of the heat are 18, 40, 18, 9, 6 and 4%, with 5% above 120. By branch, counted from the lowest at each wavevector, the first 6 carry 24, 22, 16, 2, 4 and 2%, and the other 78 together 30%.", "These are the 8 modes with the largest shares of the heat on this mesh of 195 wavevectors, each with its number of equivalent wavevectors, its frequency, speed and lifetime, and their joint share: branch 3 at q = (0, 1/13, 0), ×2, 31 cm⁻¹, 4.9 km/s, 17 ps, 6.1%; branch 1 at q = (0, 0, 1/5), ×2, 13 cm⁻¹, 2.2 km/s, 56 ps, 3.6%; branch 3 at q = (0, 1/13, 1/5), ×4, 39 cm⁻¹, 4.4 km/s, 6.9 ps, 3.6%; branch 3 at q = (0, 0, 1/5), ×2, 23 cm⁻¹, 3.9 km/s, 17 ps, 3.5%; branch 2 at q = (0, 0, 1/5), ×2, 15 cm⁻¹, 2.6 km/s, 35 ps, 3.1%; branch 2 at q = (0, 1/13, 0), ×2, 17 cm⁻¹, 2.6 km/s, 27 ps, 2.9%; branch 1 at q = (1/3, 0, 0), ×2, 19 cm⁻¹, 1.9 km/s, 28 ps, 2.5%; branch 2 at q = (0, 1/13, 1/5), ×4, 20 cm⁻¹, 2.2 km/s, 18 ps, 2.4%. The modes nearest Γ also stand for the longer waves that the mesh misses, so their shares, and those of the lowest frequencies, depend on the mesh.", "It would be 12% higher without four-phonon scattering, the same with one isotope of each element, and the same by relaxation times, which treat every collision as resisting the flow. Tunnelling between modes gives 27% of it, or 0.28 W/(m K), which is left out of the shares of the heat above. Our own correction for the longest sound waves, which phono3py's mesh samples poorly, gives 12% of the conductivity. In grains of 100 nm, whose walls scatter every phonon, it is 0.86 W/(m K), or 84% as much. That includes 0.28 W/(m K) of tunnelling, which was calculated again with the walls' scattering added to the modes' widths. Of the heat in those grains, tunnelling aside, half is carried below 40 cm⁻¹ and nine tenths below 103, and the lowest three branches carry 53%. With tunnelling, the conductivity within such a grain is 0.63 W/(m K) along a, 1.24 along b and 0.72 along c. Tunnelling isn't calculated again for the mean values without four-phonon scattering and with one isotope of each element, but is held at 0.28 W/(m K).", "By the fitted force constants, the lowest optical mode at Γ is 40 cm⁻¹, moving the atoms mostly along c, with 36% of its kinetic energy on Zn (17% on Zn2), 33% on La and 31% on As (11% on As1 and 11% on As2); and the lowest mode of the waves that double the cell, at q = (1/2, 0, 0), is 27 cm⁻¹, moving the atoms mostly along c, with 37% of its kinetic energy on As (13% on As3 and 12% on As2), 36% on Zn (13% on Zn2 and 12% on Zn1) and 27% on La. Under 40 cm⁻¹ the fit can be off by tens of cm⁻¹, and can hide a weak instability. A mode can be low because its atoms are heavy, so these shares needn't show which atom is held most loosely.", "At 600 K its phonons are strongly damped. Heat then also shifts their frequencies, which is left out, and can change the value by a third or more.", "A separate calculation of its harmonic spectrum, by frozen waves, found no imaginary mode at its own wavevectors.", "The remaining notes are on the crystal's structure and ground state.", "In r²SCAN, a gap as narrow as this crystal's is often half the real one, or less."]}, "run_times": {"this_property": ["Drawing of randomly displaced supercells: 2 s on 4 vCPUs (AMD EPYC).", "r²SCAN single point, 54 runs: from 31 s (84 atoms, 2×2×2 k-mesh) to 4.2 min (140 atoms, 18 k-points) on 16 vCPUs, summing to 93 min.", "r²SCAN DFPT permittivity and Born charges with their ground state (28 atoms, 84 k-points, 336-point k-mesh for the density and further k-points of its own for the field's response): 4.8 min on 16 vCPUs (Intel Xeon).", "phono3py and FourPhonon, phonon Boltzmann transport with three-phonon scattering and randomly sampled four-phonon processes, after a fit of force constants to given forces (28 atoms, 195 three-phonon q-points): 6.7 min on 16 vCPUs (Intel Xeon).", "Together these used 28 vCPU-hours."]}}